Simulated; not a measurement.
{"formula": "CrCo5", "space_group": "C2/m", "property": "magnetic ground state among collinear orders", "method": {"name": "r²SCAN", "program": "dft", "known_error": "On metals of V to Ni other than oxides and halides in our tests, it told rightly whether a magnet has a net moment or is an antiferromagnet in 82 of 96, made strong magnets' net moments 14% too large on average, and gave moments to 13 of 22 that have no magnetic order. Its competing phases and elements may have used any of our builds. Put on one zero, their energies agreed within 0.13 meV per atom in nine of ten, but about one magnetic run in fifty ended in another state."}, "notes": ["The moments are spins alone, and a site's is that within a sphere whose radius is about 0.4 of its atom's shortest bond.", "A label such as Co1 counts that element's sites, in the structure's order.", "Moments that are too large can reverse the polarisation's sign, as they do in iron.", "r²SCAN puts the magnetic metals Cr, Fe and Co too low in energy beside many of their compounds, so one that has been made can seem unstable, most of all where that element is among its competing phases.", "In our tests r²SCAN made most magnetic metals' net moments too large, a few by over half. A weak moment can be several times too large, and even a large one may not be real."], "caution": "Some of these results are doubtful; see the notes after them.", "values": {"magnetic_order": "ferrimagnetic", "kind_of_order_is_decided_in_this_method": true, "net_moment_μB_per_formula_unit": 5.3, "magnetisation_T": 0.93, "site_moments_μB": {"Cr": -2.76, "Co1": 1.75, "Co2": 1.8, "Co3": 1.72}, "spin_polarisation_at_fermi_level_percent": -65, "list_of_orders": [{"order": "the ground state's order (spins opposed in none of the Co2–Co2 pairs at 2.45 Å, none of the Co2–Co3 pairs at 2.45 Å, none of the Co1–Co3 pairs at 2.47 Å and all of the Co1–Cr pairs at 2.51 Å)", "energy_meV_per_magnetic_atom": 0}, {"order": "parallel spins (0.2 μB on Cr)", "energy_meV_per_magnetic_atom": 49}, {"order": "spins opposed in none of the Co2–Co2 pairs at 2.45 Å, half of the Co2–Co3 pairs at 2.45 Å, half of the Co1–Co3 pairs at 2.47 Å and none of the Co1–Cr pairs at 2.51 Å (1.0 μB on Cr)", "energy_meV_per_magnetic_atom": 120}, {"order": "spins opposed in all of the Co2–Co2 pairs at 2.45 Å, none of the Co2–Co3 pairs at 2.45 Å, none of the Co1–Co3 pairs at 2.47 Å and all of the Co1–Cr pairs at 2.51 Å", "energy_meV_per_magnetic_atom": 146}]}, "structure": {"cell": {"a": 7.982, "b": 3.522, "c": 5.015, "beta": 109.11}, "sites": [["Cr", "2a", 0, 0, 0], ["Co", "2c", 0, 0, 0.5], ["Co", "4i", 0.3306, 0, 0.6603], ["Co", "4i", 0.3344, 0, 0.1735]], "relaxed_in": "r²SCAN", "starting_structure": "a calculated one from the Alexandria database"}, "ground_state": {"method": "r²SCAN", "program": "dft", "energy_above_hull_meV_per_atom": 147}, "notes_on_the_results": {"notes": ["By their coarse meshes of k-points, the list's energies can be several meV off.", "The polarisation is averaged over about 0.1 eV, and is negative since it favours the minority spin.", "Spins are parallel out to 2.47 Å, and opposed in all of the Co1–Cr pairs at 2.51 Å and in all of the Co2–Cr pairs at 2.51 Å.", "This is the lowest state found from 37 collinear starts. The list's distances and energies, per Cr or Co atom, are from rougher runs with fewer k-points, on the structure relaxed from parallel spins. Some spins of a parallel start turned over by themselves, so there is no relaxed parallel state to compare with. The list leaves out further states, from +149 up."]}}